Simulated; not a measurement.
{"formula": "Ba2Pd5Au12", "space_group": "R-3m", "property": "electric field gradients and quadrupole couplings", "method": {"name": "r²SCAN", "program": "our DFT code", "known_error": "These runs use's own PAW data, which differ from the ground state's."}, "notes": ["The gradients are for atoms at rest. Vzz is the tensor's principal value of largest size. A coupling is the size of eQVzz/h, for the isotope's tabulated quadrupole moment Q (Stone, IAEA, INDC(NDS)-0833, 2021). A site's number counts its element's sites in the structure's order.", "Spin–orbit coupling is left out, which can move the gradients at and beside Au. In our tests it moved some heavy elements' by next to nothing, and Bi's in Bi₂Se₃ by over half."], "caution": "Some of these results are doubtful; see the notes after them.", "structure": {"cell": {"a": 9.629, "c": 13.86}, "sites": [["Ba", "6c", 0, 0, 0.3355], ["Pd", "6c", 0, 0, 0.0985], ["Pd", "9d", 0.5, 0, 0.5], ["Au", "18f", 0.2972, 0, 0], ["Au", "18h", 0.1642, 0.8358, 0.1793]], "relaxed_in": "r²SCAN", "starting_structure": "a calculated one from the Alexandria database"}, "values": {"sites": {"Ba": {"Vzz_1e21_V_per_m2": 4.94, "asymmetry": 0.0, "isotope": "137Ba", "quadrupole_coupling_size_MHz": 28.2, "highest_NQR_line_MHz": 14.1}, "Pd1": {"Vzz_1e21_V_per_m2": 2.51, "asymmetry": 0.0, "isotope": "105Pd", "quadrupole_coupling_size_MHz": 40.0, "highest_NQR_line_MHz": 12.0}, "Pd2": {"Vzz_1e21_V_per_m2": 4.99, "asymmetry": 0.16, "isotope": "105Pd", "quadrupole_coupling_size_MHz": 79.6, "highest_NQR_line_MHz": 23.8}, "Au1": {"Vzz_1e21_V_per_m2": -17.1, "asymmetry": 0.22, "Vzz_axis": "at 24° to its shortest bond (to Pd)", "isotope": "197Au", "quadrupole_coupling_size_MHz": 226, "highest_NQR_line_MHz": 114}, "Au2": {"Vzz_1e21_V_per_m2": -21.4, "asymmetry": 0.76, "Vzz_axis": "at right angles to c", "isotope": "197Au", "quadrupole_coupling_size_MHz": 283, "highest_NQR_line_MHz": 155}}}, "ground_state": {"method": "r²SCAN", "program": "our DFT code", "energy_above_hull_meV_per_atom": 3, "magnetic_order": "none"}, "notes_on_the_results": {"notes": ["By Löwdin's projections in our DFT code, Au1's d orbitals hold 9.74 electrons, and dxy + dx²−y² − (dxz + dyz)/2 − dz² is +0.03, with z along the axis of Vzz; Au2's d orbitals hold 9.72 electrons, and dxy + dx²−y² − (dxz + dyz)/2 − dz² is +0.03, with z along the axis of Vzz. These counts move charge from anions to cations, so they compare only between sites with like neighbours, and to about 0.03 electron. A positive imbalance makes Vzz more positive, but uneven p orbitals, which aren't counted, often outweigh it.", "The gradient at Pd1 and Pd2 is what is left of large parts that cancel. In our repeats of gradients over 0.3 × 10²¹ V/m² that passed our other checks, our DFT code's and VASP's sizes differed by over a quarter at 3 of 36 sites of Pd.", "The gradient at Au1 and Au2 is less sure than the known error says. Those of linear gold(I) were 11 to 38% too small, and those of square-planar gold(III) up to 1.9 mm/s off, most of all where the measured one is near zero.", "At Ba, Pd1 and Pd2, a coarser mesh of k-points may change the gradient by up to a quarter, or by 0.04 × 10²¹ V/m² where it is small."]}, "run_times": {"this_property": ["Our DFT code, r²SCAN single point with electric field gradients (19 atoms, 9×9×9 k-mesh): 40 s on 16 vCPUs (Intel Xeon).", "Our DFT code, r²SCAN single point with electric field gradients on a coarser k-mesh as a check (19 atoms, 256 k-points): 40 s on 4 vCPUs (Intel Xeon).", "Our DFT code, r²SCAN single point (19 atoms, 256 k-points): 31 s on 16 vCPUs (Intel Xeon).", "Together these used 22 vCPU-minutes."]}}